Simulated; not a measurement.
{"material": "amorphous Si₆₁Al₂₇B₁₂ oxynitride with 14% N", "family": "silicate glasses and oxynitrides", "design": {"base": "Si", "second": "B", "second_percent": 12, "third": "Al", "third_percent": 27, "fourth": null, "fourth_percent": 0, "nitrogen": 14}, "nominal_atomic_percent": {"Al": 10.05, "B": 4.47, "N": 8.79, "O": 53.99, "Si": 22.7}, "method": "One cell of this glass, which learned potentials quenched from the melt and DFT then relaxed. One cell's values scatter about the glass's. Springs kept the hot anions from pairing. So fast a quench leaves more disorder than a real glass has, and the composition may really crystallise or unmix. VASP then calculated the cells in r²SCAN+rVV10 at one k-point, without spin. A cell counts as relaxed if no force is over 0.15 eV/Å. A learned potential proposes how the ions follow a strain or a field, and directions in which it slides are pinned. That can leave one cell's modulus a fifth too high. The moduli are Voigt's averages, an upper bound. Neighbours are counted within 1.32 times the cation's usual distance to its three nearest anions, and their means are over the cations. The mean bond length averages each kind of bond's median. The formation energy is from the elements' crystals and molecules, whose runs had their own cutoff and k-meshes, with no correction. The electrons' responses are plain r²SCAN's. The spectrum is of independent electrons on a finer mesh, with the empty bands raised by HSE06's shift. Tauc's line is fitted where α is 30,000 to 200,000 per cm, and no gap is given where it ends well below the cells' lowest transitions. The index is at 633 nm, from ε∞ in a finite field, with that spectrum's dispersion.", "check_against_measurements": {"summary": "Against measurements on dense films and bulk glasses of oxides and oxynitrides, this method's mean error, and its root-mean-square error in a change, were: density 1% low and 5% (45 cases); Young's modulus 18% low and 21% (29 cases); index 1% high and 3% (34 cases); dielectric constant κ 3% low and 37% (76 cases); Tauc gap 13% low and 23% (31 cases, and 1 with no value). Over amorphous materials of all sorts, they were 1% high and 2% for 50 bond lengths, and 1% high and 13% for 53 coordination numbers. No formation energy or thermal conductivity was compared.", "properties": {"density": {"bar": "met", "least_change_taken_as_resolved": "12%"}, "Young's modulus": {"bar": "missed, with an error in a change of 21% (23% among films), against a bar of 11% and 64% for predicting no change", "least_change_taken_as_resolved": "26%"}, "refractive index": {"bar": "missed, with an error in a change of 4.1% among films, against a bar of 3.5% and 19% for predicting no change", "least_change_taken_as_resolved": "7%"}, "dielectric constant κ": {"bar": "missed, with an error in a change of 37% (45% among films), against a bar of 15% and 90% for predicting no change", "least_change_taken_as_resolved": "57%"}, "Tauc gap": {"bar": "missed, with an error in a change of 23%, against a bar of 9% and 39% for predicting no change", "least_change_taken_as_resolved": "26%"}, "mean bond length": {"bar": "missed, with an error in a change of 2.7% among films, against a bar of 2% and 22% for predicting no change", "least_change_taken_as_resolved": "4%"}, "mean coordination number": {"bar": "missed, with an error in a change of 13% (15% among films), against a bar of 10% and 69% for predicting no change", "least_change_taken_as_resolved": "17%"}}}, "caution": "Some of these results are doubtful; see the notes after them.", "atoms_in_the_cell": {"Al": 11, "B": 4, "N": 9, "O": 55, "Si": 23}, "density_g_per_cm3": 2.525, "youngs_modulus_gpa": 100.721, "mean_coordination": 3.947, "mean_bond_length_angstrom": 1.67, "formation_energy_ev_per_atom": -2.662, "static_dielectric_constant": 5.359, "refractive_index": 1.597, "tauc_gap_ev": 5.922, "bulk_modulus_gpa": 63.512, "shear_modulus_gpa": 40.755, "electronic_dielectric_constant": 2.513, "hse06_gap_between_levels_at_gamma_ev": 5.493, "failures": [], "structure_from_the_learned_potential": {"cubic_cell_side_angstrom": 10.975, "positions_angstrom": {"Al": [[2.908, 6.707, 4.819], [10.151, 6.303, 5.923], [8.328, 8.351, 4.429], [10.859, 3.704, 7.931], [2.211, 8.681, 8.999], [6.071, 6.812, 5.081], [10.721, 7.214, 1.787], [4.297, 3.651, 9.263], [7.107, 0.005, 4.751], [4.844, 9.541, 8.903], [6.965, 8.788, 10.416]], "B": [[7.94, 4.606, 4.836], [2.605, 1.578, 2.875], [10.081, 6.764, 10.692], [10.546, 4.5, 4.568]], "N": [[10.725, 5.842, 0.561], [4.008, 5.495, 9.067], [9.301, 4.971, 4.986], [3.546, 2.058, 8.612], [2.927, 2.901, 2.341], [2.175, 4.595, 0.029], [6.532, 8.638, 8.693], [3.082, 5.843, 6.43], [5.254, 10.238, 4.764]], "O": [[8.205, 6.844, 7.457], [10.273, 5.505, 7.591], [9.903, 2.622, 6.964], [7.632, 3.425, 4.175], [0.779, 9.224, 8.232], [9.088, 6.566, 9.791], [5.415, 0.083, 8.232], [7.021, 8.229, 5.801], [1.633, 0.769, 2.375], [0.332, 3.125, 1.083], [7.321, 3.342, 10.576], [2.042, 7.243, 9.989], [7.999, 4.432, 8.409], [4.832, 8.762, 2.333], [6.97, 7.241, 3.522], [0.621, 5.172, 5.352], [2.421, 1.699, 10.919], [0.364, 10.11, 4.009], [8.13, 1.72, 8.551], [4.723, 1.608, 6.196], [4.492, 7.576, 4.618], [8.101, 9.939, 3.867], [5.545, 6.732, 6.999], [7.348, 5.299, 1.556], [1.585, 7.796, 5.16], [9.754, 7.768, 5.167], [3.723, 8.142, 8.142], [10.703, 3.906, 9.644], [1.523, 3.791, 7.448], [4.447, 3.411, 0.007], [5.156, 9.149, 10.733], [2.852, 9.44, 3.739], [10.177, 1.382, 2.916], [8.197, 9.647, 0.228], [6.353, 2.905, 1.94], [10.934, 3.76, 3.522], [0.985, 7.92, 2.655], [5.838, 2.905, 8.388], [2.599, 3.526, 5.011], [3.321, 1.146, 3.97], [7.874, 0.913, 6.03], [10.275, 10.52, 9.944], [3.077, 10.303, 9.426], [10.353, 8.103, 0.142], [10.535, 10.212, 1.527], [6.905, 5.332, 5.307], [9.897, 0.025, 7.422], [6.623, 7.582, 0.871], [4.94, 3.854, 3.932], [8.902, 3.299, 1.706], [1.1, 0.87, 8.713], [2.983, 5.57, 3.477], [6.034, 1.431, 4.014], [4.025, 6.774, 0.593], [9.039, 7.346, 2.286]], "Si": [[4.892, 1.515, 7.801], [6.229, 2.991, 3.537], [4.647, 0.828, 4.787], [0.037, 10.623, 8.51], [9.78, 9.693, 0.216], [8.952, 1.326, 7.149], [1.352, 8.815, 3.947], [7.478, 3.727, 1.15], [4.411, 9.087, 3.879], [4.027, 6.495, 7.686], [6.867, 7.748, 7.37], [2.551, 0.989, 9.445], [3.033, 6.019, 10.421], [0.185, 0.116, 2.731], [2.038, 4.525, 6.156], [0.453, 4.379, 0.032], [4.962, 8.022, 0.938], [7.543, 6.807, 2.066], [10.306, 2.875, 2.316], [7.391, 3.057, 9.002], [3.333, 4.01, 3.623], [2.979, 3.123, 0.619], [8.884, 5.76, 8.408]]}}, "structure_relaxed_by_dft": {"cubic_cell_side_angstrom": 10.941, "positions_angstrom": {"Al": [[2.896, 6.681, 4.803], [10.144, 6.307, 5.902], [8.308, 8.327, 4.388], [10.826, 3.69, 7.903], [2.204, 8.653, 8.953], [6.053, 6.795, 5.076], [10.683, 7.187, 1.784], [4.292, 3.64, 9.239], [7.079, 10.926, 4.727], [4.827, 9.514, 8.87], [6.932, 8.779, 10.391]], "B": [[7.931, 4.6, 4.826], [2.589, 1.567, 2.87], [10.036, 6.725, 10.667], [10.528, 4.484, 4.553]], "N": [[10.675, 5.809, 0.576], [4.017, 5.481, 9.052], [9.291, 4.976, 4.964], [3.537, 2.059, 8.585], [2.915, 2.885, 2.335], [2.159, 4.578, 0.02], [6.521, 8.629, 8.668], [3.097, 5.809, 6.409], [5.233, 10.203, 4.77]], "O": [[8.202, 6.843, 7.417], [10.264, 5.496, 7.568], [9.873, 2.618, 6.922], [7.624, 3.41, 4.173], [0.776, 9.187, 8.175], [9.039, 6.531, 9.768], [5.399, 0.084, 8.2], [7.013, 8.225, 5.771], [1.607, 0.763, 2.381], [0.339, 3.086, 1.071], [7.31, 3.354, 10.532], [2.032, 7.223, 9.947], [7.968, 4.427, 8.346], [4.813, 8.75, 2.337], [6.928, 7.221, 3.512], [0.641, 5.157, 5.344], [2.41, 1.679, 10.89], [0.338, 10.082, 4.033], [8.12, 1.715, 8.527], [4.714, 1.629, 6.171], [4.474, 7.549, 4.613], [8.078, 9.913, 3.814], [5.547, 6.724, 6.977], [7.291, 5.287, 1.551], [1.579, 7.768, 5.188], [9.739, 7.762, 5.131], [3.719, 8.117, 8.108], [10.648, 3.888, 9.612], [1.527, 3.766, 7.44], [4.439, 3.392, 0.014], [5.12, 9.131, 10.697], [2.824, 9.407, 3.745], [10.116, 1.374, 2.922], [8.167, 9.637, 0.231], [6.346, 2.876, 1.933], [10.92, 3.742, 3.51], [0.971, 7.88, 2.678], [5.827, 2.901, 8.353], [2.599, 3.498, 5.0], [3.307, 1.137, 3.965], [7.834, 0.904, 6.005], [10.267, 10.482, 9.916], [3.061, 10.27, 9.379], [10.315, 8.072, 0.147], [10.508, 10.166, 1.536], [6.894, 5.322, 5.296], [9.857, 0.015, 7.387], [6.593, 7.568, 0.863], [4.938, 3.843, 3.919], [8.889, 3.325, 1.696], [1.092, 0.875, 8.665], [2.967, 5.549, 3.46], [6.023, 1.413, 4.0], [4.005, 6.752, 0.605], [9.003, 7.328, 2.288]], "Si": [[4.879, 1.519, 7.774], [6.225, 2.971, 3.532], [4.632, 0.827, 4.778], [0.04, 10.587, 8.47], [9.753, 9.664, 0.22], [8.921, 1.32, 7.112], [1.324, 8.784, 3.97], [7.455, 3.718, 1.143], [4.384, 9.061, 3.884], [4.032, 6.47, 7.665], [6.864, 7.75, 7.344], [2.54, 0.987, 9.408], [3.02, 5.999, 10.39], [0.163, 0.112, 2.746], [2.043, 4.499, 6.147], [0.441, 4.355, 0.033], [4.931, 8.01, 0.941], [7.506, 6.79, 2.06], [10.279, 2.86, 2.31], [7.377, 3.056, 8.962], [3.329, 3.988, 3.612], [2.963, 3.108, 0.616], [8.864, 5.749, 8.368]]}}, "notes_on_the_results": {"known_limit": "Over the 6 cells of amorphous Si₆₁Al₂₇B₁₂ oxynitride with 14% N, 2 of the 27 B atoms have only two neighbours. The learned potential's fast quench often leaves such atoms, so boron's coordination here, and the properties that depend on it, needn't be a real glass's."}, "run_times": ["melt and quench on the learned potential PET-MAD-S 1.6 (with VASP's single points, to correct its pressure), 6 runs (97 to 102 atoms): 3,360 to 5,995 s each on 4 vCPUs (AMD EPYC, Intel Xeon).", "r²SCAN+rVV10 relaxation in VASP, 6 runs (97 to 102 atoms): 302 to 602 s each on 16 vCPUs (AMD EPYC, Intel Xeon).", "r²SCAN response to a field in VASP, 4 runs (102 atoms): 932 to 1,718 s each on 16 vCPUs (AMD EPYC, Intel Xeon).", "r²SCAN+rVV10 force constants in VASP, 4 runs (102 atoms): 428 to 702 s each on 16 vCPUs (AMD EPYC).", "r²SCAN+rVV10 elastic constants in VASP, 6 runs (97 to 102 atoms): 608 to 1,019 s each on 16 vCPUs (AMD EPYC, Intel Xeon).", "HSE06 levels in VASP, 4 runs (102 atoms): 93 to 170 s each on 16 vCPUs (AMD EPYC, Intel Xeon).", "r²SCAN optical spectrum in VASP, 4 runs (102 atoms): 369 to 599 s each on 16 vCPUs (AMD EPYC).", "r²SCAN response to a field in VASP (again, by damped steps, as the Born charges had missed their sum rule) (102 atoms): 1,376 s on 16 vCPUs (AMD EPYC)."]}